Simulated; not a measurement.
{"formula": "Sc3Ru2Sn", "space_group": "P4/mmm", "property": "surface energy and work function", "of": {"face": "(1 0 0)", "termination": "half a plane of Sc, with Ru2Sn at 1.66 Å beneath it as cut"}, "method": {"name": "r²SCAN on a slab", "program": "dft", "known_error": "In our r²SCAN tests, work functions were 0.2 eV too low on average and up to 0.7 (37 faces of 16 crystals), and five elements' mean surface energies within 21% of measurement; compounds' are untested."}, "notes": ["The surface stress is rough: in our test on one face of a metal, it went from 0.8 to 1.9 N/m with the mesh and the thickness.", "The cut leaves half of one plane on each side, and a face that ends in a whole plane can have very different values.", "The cut breaks 24.4 Sc–Ru (2.74 to 2.85 Å), 12.2 Sc–Sc (3.00 to 3.33 Å), 12.2 Sc–Sn (3.05 Å) and 3.0 Sn–Sn (3.33 Å) bonds per nm², for the two new faces together.", "The slab is bare and stoichiometric. A learned potential (PET-OMat) chose its cut and starting positions, from which r²SCAN relaxed it. A reconstruction may have been missed, and no other thickness was tried.", "The values leave out spin–orbit coupling."], "caution": "Some of these results are doubtful; see the notes after them.", "structure": {"cell": {"a": 3.325, "c": 9.876}, "sites": [["Sc", "1a", 0, 0, 0], ["Sc", "2g", 0, 0, 0.304], ["Ru", "2h", 0.5, 0.5, 0.1624], ["Sn", "1d", 0.5, 0.5, 0.5]], "relaxed_in": "r²SCAN", "starting_structure": "a calculated one from the Open Quantum Materials Database", "slab": {"atoms": 60, "thickness_A": 16.6, "surface_cell": {"a": 3.33, "b": 19.75, "gamma": 90.0}}}, "values": {"surface_energy_J_per_m2": 1.64, "work_function_eV": 3.3, "tensile_surface_stress_averaged_over_directions_N_per_m": 2.1, "outer_atoms_move_out_from_slab_middle_A": {"Sc": {"least": -0.47, "greatest": -0.25}}}, "ground_state": {"method": "r²SCAN", "program": "dft", "energy_above_hull_meV_per_atom": 2, "magnetic_order": "none"}, "notes_on_the_results": {"notes": ["Relaxing forms new Sc–Ru bonds of 2.61 Å in place of severed ones.", "It moves Sc atoms by up to 2.7 Å, so the values are of a face that has rearranged, and may no longer end as it was cut."]}, "run_times": {"this_property": ["The learned potential PET-OMat, first guess at the structure, which DFT may not use (6 atoms): 8 s on 4 vCPUs (AMD EPYC).", "The learned potential PET-OMat, screening and relaxations of candidate slabs, 3 runs (at most 112 atoms): from 40 s (1 face) to 5.0 min (14 faces) on 16 vCPUs (AMD EPYC), summing to 6.5 min.", "r²SCAN relaxation in a fixed cell, 3 runs (cell with vacuum): from 9 s (12 atoms, 121 k-points, 4 steps) to 3.5 min (60 atoms, 22 k-points, 6 steps) on 16 vCPUs, summing to 4.7 min.", "r²SCAN single point, 3 runs: from 15 s (6 atoms, 2,023 k-points) to 96 s (6 atoms, 2,142 k-points) on 4 vCPUs (Intel Xeon), summing to 2.7 min.", "r²SCAN single point, 3 runs: from 26 s (12 atoms, 1,020 k-points) to 2.5 min (60 atoms, 51 k-points, cell with vacuum) on 16 vCPUs (Intel Xeon), summing to 3.7 min.", "Together these used 4.2 vCPU-hours.", "These runs were for 3 cuts of its faces together."]}}